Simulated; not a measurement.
{"formula": "Ba2InSbSe5", "space_group": "Cmc2_1", "property": "relaxed structure and ground state", "method": {"name": "PBEsol", "program": "dft", "in_general": "The crystal is relaxed with density functional theory in a plane-wave PAW code, using PBEsol, a GGA functional, with spin. DFT starts from a learned potential's guess (PET-MAD or PET-OMat) where that lies near the starting structure, and from the starting structure too where the guess goes far. A few collinear magnetic orders are tried wherever a moment survives, and the relaxation keeps the starting symmetry unless such an order lowers it. All this is at 0 K, for perfectly ordered crystals, without zero-point energy, spin–orbit coupling, a Hubbard U or long-range dispersion forces."}, "values": {"volume_Å3_per_atom": 29.14, "density_g_per_cm3": 5.74, "formation_energy_eV_per_atom": -1.195, "band_gap_eV": 0.72, "least_direct_gap_eV": 1.19, "magnetic_order": "none"}, "structure": {"cell": {"a": 4.276, "b": 18.88, "c": 12.995}, "sites": [["Ba", "4a", 0, 0.1137, 0], ["Ba", "4a", 0, 0.1295, 0.377], ["In", "4a", 0, 0.4393, 0.2405], ["Sb", "4a", 0, 0.217, 0.6654], ["Se", "4a", 0, 0.0462, 0.6257], ["Se", "4a", 0, 0.2835, 0.0228], ["Se", "4a", 0, 0.3095, 0.3216], ["Se", "4a", 0, 0.3557, 0.6863], ["Se", "4a", 0, 0.4961, 0.9135]], "relaxed_in": "PBEsol", "starting_structure": "a measured one from the Crystallography Open Database", "before_relaxation": {"space_group": "Cmc2_1", "cell": {"a": 4.305, "b": 18.968, "c": 13.034}, "sites": [["Ba", "4a", 0, 0.1133, 0], ["Ba", "4a", 0, 0.128, 0.3789], ["In", "4a", 0, 0.4389, 0.238], ["Sb", "4a", 0, 0.2205, 0.6642], ["Se", "4a", 0, 0.0442, 0.6281], ["Se", "4a", 0, 0.2834, 0.0225], ["Se", "4a", 0, 0.3099, 0.3173], ["Se", "4a", 0, 0.3561, 0.6868], ["Se", "4a", 0, 0.4982, 0.9101]]}}, "measured": ["Measured at 153 K: a = 4.305 Å, b = 18.968 Å and c = 13.034 Å (Hao et al., Journal of Solid State Chemistry, 2012; COD 1562734). The relaxed volume is 1.4% smaller. In the measured cell, the relaxed fractional coordinates put every atom within 0.07 Å of its measured place."], "notes_on_the_results": {"notes": ["Relaxed Ba₂InSbSe₅: space group Cmc2_1, 18 atoms in the primitive cell, 29.14 Å³ per atom, 5.74 g/cm³", "Neighbours: Ba1 and Ba2 have 8 Se at 3.22 to 3.59 Å. In has 4 Se (1 at 2.56, 2 at 2.62 and 1 at 2.67 Å) [InSe₄ tetrahedron, angles 95 to 117°]. Sb has 6 Se at 2.63 to 3.26 Å [SbSe₆ octahedron, uneven bonds, angles 84 to 98°]. Se1 has 2 In at 2.62 Å (109° apart), 1 Sb at 3.26 Å and 2 Ba at 3.43 and 3.59 Å. Se2 has 2 Sb at 2.83 Å (98° apart) and 3 Ba (1 at 3.22 and 2 at 3.29 Å). Se3 has 1 In at 2.67 Å, 2 Sb at 2.99 Å and 3 Ba at 3.47 Å. Se4 has 1 Sb at 2.63 Å and 4 Ba (2 at 3.28 and 2 at 3.29 Å). Se5 has 1 In at 2.56 Å and 4 Ba (2 at 3.23 and 2 at 3.28 Å). The shortest In–Sb distance is 3.77 Å.", "Formation energy: −1.195 eV per atom, from bcc Ba (space group Im-3m), tetragonal In (space group I4/mmm), rhombohedral Sb (space group R-3m) and trigonal Se (space group P3_121).", "Magnetism: no moments survive from a start with parallel spins.", "Band gap (PBEsol): 0.72 eV, indirect, from a point near k = (0.27, 1, 0) to Γ. The least direct gap is 1.19 eV, at Γ. Here k is in the reciprocal axes of the conventional cell."]}, "run_times": {"this_calculation": ["PBEsol single point, 2 runs (18 atoms): 24 s (20 k-points, spin-polarised) and 91 s (80 k-points) on 4 vCPUs (Intel Xeon).", "PBEsol relaxation (18 atoms, 40 k-points, 7 steps): 17 s on 16 vCPUs (AMD EPYC).", "PBEsol single point with band energies (18 atoms, 80 k-points, bands at 69 k-points): 33 s on 16 vCPUs (AMD EPYC).", "PBEsol single point with band energies (18 atoms, 80 k-points, bands at 11 k-points): 48 s on 4 vCPUs (Intel Xeon).", "Together these used 24 vCPU-minutes."]}}